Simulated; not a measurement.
{"formula": "Sc10Ge6C", "space_group": "P-31m", "property": "electric field gradients and quadrupole couplings", "method": {"name": "r²SCAN", "program": "dft", "known_error": "In our tests on 74 crystals, 83 quadrupole couplings of various elements lay typically 10% from the measured ones, and within 25% four times in five, though small ones can be far off."}, "notes": ["The gradients are for atoms at rest. Vzz is the tensor's principal value of largest size. A coupling is the size of eQVzz/h, for the isotope's tabulated quadrupole moment Q (Stone, IAEA, INDC(NDS)-0833, 2021). A site's number counts its element's sites in the structure's order."], "caution": "Some of these results are doubtful; see the notes after them.", "values": {"sites": {"Sc1": {"Vzz_1e21_V_per_m2": -0.3, "asymmetry": 0.0, "Vzz_axis": "along c (towards a neighbouring Sc)", "isotope": "45Sc", "quadrupole_coupling_size_MHz": 1.57, "highest_NQR_line_MHz": 0.337}, "Sc2": {"Vzz_1e21_V_per_m2": -1.31, "asymmetry": 0.0, "Vzz_axis": "along c (towards a neighbouring Sc)", "isotope": "45Sc", "quadrupole_coupling_size_MHz": 6.99, "highest_NQR_line_MHz": 1.5}, "Sc3": {"Vzz_1e21_V_per_m2": 3.44, "asymmetry": 0.78, "Vzz_axis": "at 81° to its shortest bond (to C)", "isotope": "45Sc", "quadrupole_coupling_size_MHz": 18.3, "highest_NQR_line_MHz": 3.66}, "Ge": {"Vzz_1e21_V_per_m2": 8.9, "asymmetry": 0.13, "isotope": "73Ge", "quadrupole_coupling_size_MHz": 42.2, "highest_NQR_line_MHz": 7.02}, "C": {"Vzz_1e21_V_per_m2": 0.11, "asymmetry": 0.0}}}, "structure": {"cell": {"a": 7.945, "c": 5.927}, "sites": [["Sc", "2c", "1/3", "2/3", 0], ["Sc", "2d", "1/3", "2/3", 0.5], ["Sc", "6k", 0.232, 0, 0.2276], ["Ge", "6k", 0.3988, 0, 0.7515], ["C", "1a", 0, 0, 0]], "relaxed_in": "r²SCAN", "starting_structure": "a guess, made by putting other elements into another crystal's structure, and relaxing or resizing it with learned potentials"}, "ground_state": {"method": "r²SCAN", "program": "dft", "energy_above_hull_meV_per_atom": 0, "magnetic_order": "none"}, "notes_on_the_results": {"notes": ["At Ge and C, a coarser mesh of k-points may change the gradient by up to a quarter, or by 0.04 × 10²¹ V/m² where it is small."]}, "run_times": {"this_property": ["r²SCAN single point with electric field gradients, 2 runs (17 atoms): 12 s (324 k-points) and 23 s (704 k-points) on 16 vCPUs (AMD EPYC)."]}}